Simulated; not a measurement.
{"step": "HCl* + O* → OH* + Cl*", "face": "W(110)", "about": "Part of a network of reactions for the thermal atomic layer deposition of W on itself. The slab was cut from the crystal at rev-vdW-DF2's lattice (a = 3.172 Å), and is 6.7 Å thick, with its lowest 50% of atoms held. In rev-vdW-DF2's tests of this slab with Cl, CO and an adatom, a finer k-mesh than the energies' moved an energy of adsorption by up to 0.04 eV (2.1%), a wider cell (where the site was the same) by 0.010 eV (0.5%), and more held layers by 0.02 eV (0.8%), where the percentages are of those energies' mean size.", "method": "Plane-wave PAW DFT in our DFT code. rev-vdW-DF2 made the structures and vibrations, from starts that learned potentials proposed, and r²SCAN+rVV10, optB88-vdW and RPBE are single points on those structures. optB88-vdW is close kin to rev-vdW-DF2, so their agreement shows little, and RPBE has no dispersion, so it binds large fragments too weakly. A star marks what is adsorbed. Each fragment is alone in its cell on a clean face, where a film that grows is crowded and rough. Energies are electronic, with no zero-point energy unless they say so. The slab is W64, with its lowest 32 atoms held, in a cell of 1.14 nm² by 22.5 Å, with a dipole correction. Its k-mesh is 3×3 for structures and 3×3 for energies, which are extrapolated from a Gaussian smearing of 0.2 eV. Each energy had a search for lower electronic states. rev-vdW-DF2's also tested for a magnet, and the other methods have spin only where it found one. Wavenumbers are with the slab held still, so by the reduced mass the stretch of a bond to one of its atoms is too low, by up to about half where that atom is much the lighter. Reactants and products are each at their lowest found, and apart, from runs that aren't among those timed here. Atoms count as bonded within 1.22 times the sum of their covalent radii plus 0.1 Å, and hollows of different stacking aren't told apart.", "search": "The learned potential PET-MAD began 18 scans and 40 guesses with the bonds half made, and refined the lowest, which it also tried at 24 other places. Another learned potential climbed from 32 copies of the lowest tops. DFT tried 2 of the lowest paths, and a lower one may exist. Moves between sites and conformers are taken to be faster than the step. One calculator jumped between all these structures, which is the likely cause of any warning on its trajectory's energy.", "known_errors": ["Against 15 barriers of small molecules on Ru, Rh, Ir and NiAl, derived from measurements (three are those of functionals that match molecular beams, one of them RPBE), the mean absolute error was 0.41 eV (46% of the mean size) in rev-vdW-DF2, 0.50 (55%) in r²SCAN+rVV10, 0.35 (39%) in optB88-vdW and 0.16 (18%) in RPBE. On average rev-vdW-DF2 put the 7 from the gas 0.56 eV (77%) too low, the 5 splittings on the surface 0.29 eV (31%) too low and the 3 recombinations 0.28 eV (22%) too high. In rev-vdW-DF2, 29 differences between them of over 0.2 eV (0.87 on average) were 58% off, and 86% had the right sign. So rev-vdW-DF2 missed our pass mark (0.2 eV and 25%, with differences under 50% off and 85% right in sign). RPBE met it. Trends between faces are barely tested. No measured case had a halogen, a precursor or a large ligand, or was on Mo or a silicide.", "A random 162 steps were searched again on PET-MAD alone, about three times as hard and from another seed. In rev-vdW-DF2 its top was over 0.1 eV lower (about 14% of a typical barrier) in 24, and that much higher in 11. Only 10 of the lower ones were converged saddles that lead to the products, and those were at most 0.5 eV lower.", "As a test of the program alone, VASP made r²SCAN+rVV10 single points on the same structures for 1099 steps of smaller fragments without spin. Its barriers differed from our DFT code's by a mean 0.004 eV (0.6% of their mean size), and by at most 0.03."], "outcome": "On the lowest proposed path DFT found no saddle, and its start relaxed straight to the products. The top is no stationary point: DFT relaxed it with its reacting coordinates held where PET-MAD's path was highest, and with springs on any other bond within the adsorbate that was about to part.", "top_above_the_reactants_eV": {"rev-vdW-DF2": -0.16, "r²SCAN+rVV10": -0.16, "optB88-vdW": -0.16, "RPBE": -0.07, "range": "0.09 eV, 65% of their mean size (0.00 eV without RPBE)"}, "reaction_energy_eV": {"rev-vdW-DF2": -1.09, "r²SCAN+rVV10": -1.23, "optB88-vdW": -1.05, "RPBE": -0.88, "range": "0.35 eV, 33% of their mean size (0.18 eV without RPBE)", "signs": "agree"}, "rates": {"about": "By transition-state theory, at kT/h over the highest in free energy of the top and the two sides, with no tunnelling, diffusion or count of equivalent paths. Where two fragments meet, a constant is per site, and is to be multiplied by both coverages. The adsorbate's atoms vibrate harmonically on a rigid slab, with imaginary modes and those under 50 cm⁻¹ raised to that, which understates the entropy of what is loosely bound.", "°C": [200, 300, 400], "forward": {"rev-vdW-DF2_zero_point_change_to_the_top_eV": 0.01, "rev-vdW-DF2_prefactor_over_the_top_at_300_°C_per_s": "3.5e+11", "log10_rate_constant_per_s": {"rev-vdW-DF2": [13.0, 12.9, 12.6], "r²SCAN+rVV10": [13.0, 12.9, 12.7], "optB88-vdW": [13.0, 12.9, 12.6], "RPBE": [12.2, 12.1, 12.0], "range": [0.8, 0.8, 0.7], "range_without_RPBE": [0.0, 0.0, 0.1]}}, "backward": {"rev-vdW-DF2_zero_point_change_to_the_top_eV": -0.1, "rev-vdW-DF2_prefactor_over_the_top_at_300_°C_per_s": "7.7e+12", "log10_rate_constant_per_s": {"rev-vdW-DF2": [3.8, 5.6, 6.7], "r²SCAN+rVV10": [2.3, 4.3, 5.6], "optB88-vdW": [4.2, 5.9, 7.0], "RPBE": [5.2, 6.6, 7.5], "range": [2.9, 2.3, 1.9], "range_without_RPBE": [1.9, 1.6, 1.4]}}}, "in_rev-vdW-DF2": {"apart": {"HCl*": "Cl to 1 W", "O*": "O to 3 W", "Cl*": "Cl to 3 W", "OH*": "O to 3 W"}, "along_the_path": {"top": {"eV_against_the_top_on_the_structures_mesh": 0.0, "parting_Cl1–H2_Å": 1.33, "forming_H2–O3_Å": 1.74, "bonded": "Cl to 1 W; O to 3 W"}, "after": {"eV_against_the_top_on_the_structures_mesh": -0.52, "parting_Cl1–H2_Å": 2.84, "forming_H2–O3_Å": 0.98, "bonded": "Cl to 1 W; O to 3 W"}}, "at_the_top": {"bonds_to_the_slab_Å": {"Cl1–W(s)": [2.69], "O3–W(s)": [2.05, 2.12, 2.12]}, "own_bonds_Å": {"Cl1–H2": 1.33}, "bader_charge_e": -1.15, "bader_charges_e": {"Cl1": -0.37, "H2": 0.38, "O3": -1.16}, "work_function_eV": {"clean": 5.02, "with_it": 4.78}, "d_band_centre_of_the_bonded_atoms_when_clean_eV": 0.0, "largest_move_of_a_slab_atom_Å": 0.14, "wavenumbers_cm-1": "63 75 131 312 336 422 467 572 2325", "structure_Å": "Cl1 0.00 0.00 2.73; H2 1.07 -0.75 2.48; O3 2.07 -1.46 1.24; W(s) -0.40 0.28 0.08; W(s) 0.60 -2.38 0.02; W(s) 3.41 -2.42 0.02; W(s) 2.45 0.23 0.02"}}, "notes": ["Another path has a saddle in rev-vdW-DF2, at +0.18 eV from this top.", "In rev-vdW-DF2, r²SCAN+rVV10, optB88-vdW, RPBE the top lies below the reactants or the products, so the barrier is only the rise to the higher of those."], "run_times": ["a search for a fragment's poses with the learned potential PET-MAD (66 atoms): 119 s on 16 vCPUs (Intel Xeon).", "a search for a step's saddles with the learned potential PET-MAD (67 atoms): 553 s on 16 vCPUs (Intel Xeon).", "rev-vdW-DF2 search for a saddle and its ends in our DFT code, with the learned potential PET-MAD choosing the steps (67 atoms): 1,235 s on 16 vCPUs (AMD EPYC).", "rev-vdW-DF2 relaxation of a slab in our DFT code (64 atoms): 78 s on 16 vCPUs (Intel Xeon).", "rev-vdW-DF2 single point on a slab in our DFT code, with a search for lower electronic states, 3 runs (64 to 67 atoms): 35 to 337 s each on 16 vCPUs (AMD EPYC).", "r²SCAN+rVV10 single point on a slab in our DFT code, with a search for lower electronic states, 2 runs (64 to 67 atoms): 118 to 196 s each on 16 vCPUs (AMD EPYC, Intel Xeon).", "optB88-vdW single point on a slab in our DFT code, with a search for lower electronic states, 2 runs (64 to 67 atoms): 75 to 243 s each on 16 vCPUs (AMD EPYC, Intel Xeon).", "RPBE single point on a slab in our DFT code, with a search for lower electronic states, 2 runs (64 to 67 atoms): 36 to 131 s each on 16 vCPUs (AMD EPYC, Intel Xeon).", "searches for saddles and their ends with a learned potential, and not DFT (67 atoms): 22 s on one shared H100.", "rev-vdW-DF2 force constants of an adsorbate by finite differences in our DFT code (67 atoms): 431 s on 16 vCPUs (AMD EPYC)."]}